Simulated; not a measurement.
{"formula": "CaMg14VO16", "space_group": "Pmmm", "property": "Bader charges", "method": {"name": "r²SCAN+U (U = 1 eV on V), with Bader's analysis of the density", "program": "our DFT code", "known_error": "In our tests on over 100 crystals, our DFT code's and VASP's mean charges of an element differed by 0.01 e in the median, and by about 0.3 e at most, in perchlorates, where our DFT code's match a calculation with all the electrons."}, "notes": ["Sites are numbered by element in the order of the structure's list, and are given only where an element's atoms differ by 0.05 e or more.", "A Bader charge is not an oxidation state: in a salt it's usually smaller, and in an alloy it also counts how the atoms share the space.", "Our own script averages the atoms' charges, and gives any maximum of the density on a bond between two like atoms of a non-metal or metalloid to those atoms.", "The remaining notes are on the crystal's structure and ground state.", "In our tests on oxides, the gap in r²SCAN with a U missed measured ones by 0.5 eV on average, and was about as often too wide as too narrow.", "r²SCAN+U can choose the wrong magnetic order, or give one to a crystal that really has none."], "caution": "The crystal's structure or ground state is in some doubt; see the notes after the results.", "structure": {"cell": {"a": 4.274, "b": 8.497, "c": 8.538}, "sites": [["Ca", "1a", 0, 0, 0], ["Mg", "1e", 0, 0.5, 0], ["Mg", "1g", 0, 0.5, 0.5], ["Mg", "2o", 0.5, 0.2557, 0], ["Mg", "2p", 0.5, 0.2513, 0.5], ["Mg", "2s", 0.5, 0, 0.2545], ["Mg", "2t", 0.5, 0.5, 0.2508], ["Mg", "4u", 0, 0.2535, 0.2527], ["V", "1c", 0, 0, 0.5], ["O", "1b", 0.5, 0, 0], ["O", "1d", 0.5, 0, 0.5], ["O", "1f", 0.5, 0.5, 0], ["O", "1h", 0.5, 0.5, 0.5], ["O", "2m", 0, 0.2643, 0], ["O", "2n", 0, 0.256, 0.5], ["O", "2q", 0, 0, 0.2579], ["O", "2r", 0, 0.5, 0.2524], ["O", "4v", 0.5, 0.2498, 0.2505]], "relaxed_in": "r²SCAN+U (U = 1 eV on V)", "starting_structure": "a calculated one from the Materials Project"}, "values": {"mean_charges_e": {"Ca": 1.47, "Mg": 1.74, "V": 1.45, "O": -1.71}, "charges_of_unlike_sites_e": {"O1": -1.64, "O2": -1.65, "O3": -1.74, "O4": -1.74, "O5": -1.7, "O6": -1.7, "O7": -1.65, "O8": -1.74, "O9": -1.75}, "mean_basin_volumes_Å3": {"Ca": 9.6, "Mg": 4.6, "V": 9.3, "O": 14.2}}, "ground_state": {"method": "r²SCAN+U", "program": "our DFT code", "energy_above_hull_meV_per_atom": 46, "magnetic_order": "antiferromagnetic"}, "notes_on_the_results": {"notes": ["The remaining notes are on the crystal's structure and ground state.", "The lowest calculated mixture of competing phases rests on the fitted energy of V, with which that metal's compounds are usually off by 0.1 eV for each of its atoms, and seldom by over 0.3. Alloys and other metal-rich compounds of V are left out in r²SCAN+U, and one of them might lower the mixture."]}, "run_times": {"this_property": ["Our DFT code, r²SCAN+U single point with Bader charges (64 atoms, 72 k-points, spin-polarised): 1.9 min on 16 vCPUs (Intel Xeon)."]}}